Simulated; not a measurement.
{"formula": "Hf2FeRu", "space_group": "P4/mmm", "property": "relaxed structure and formation energy", "method": {"name": "r²SCAN", "program": "our DFT code", "known_error": "On magnetic metals in our tests, it missed measured formation enthalpies by 0.08 eV per atom and volumes by 2% on average. Its competing phases and elements may have used any of our builds. Put on one zero, their energies agreed within 0.13 meV per atom in nine of ten, but about one magnetic run in fifty ended in another state."}, "notes": ["A learned potential took the relaxation's first steps, and DFT finished it. No distortion of lower symmetry was looked for, except any that an order of spins or orbitals brings, so the crystal may be unstable against one.", "The values with spin–orbit coupling rest on a further run, with no atom moved and the spins started along c. All the others leave it out. In our tests on six compounds, our DFT code and VASP differed by 0.01 eV per atom on average in the coupling's effect on the formation energy.", "The hull is built from a list of measured and predicted phases of these elements, in the same method. Most of those were relaxed by a learned potential and then loosely by DFT, which in a few left the potential's cell as it was.", "In our tests the cohesive energies of 22 transition metals missed by 0.4 eV per atom on average, and a compound carries its elements' errors in proportion.", "The states at the Fermi level are averaged over about 0.1 eV.", "The formation energy is relative to hcp Hf, ferromagnetic bcc Fe and hcp Ru.", "r²SCAN puts the magnetic metals Cr, Fe and Co too low in energy beside many of their compounds, so one that has been made can seem unstable, most of all where that element is among its competing phases. In our tests, the formation energies of CoSb, Co₂P, Zr₂Co, HfCo₂, FeGe, FeSi and Cr₃Si lay about 0.1 to 0.2 eV per atom above measured ones, but those of Pt's alloys with Cr or Fe (CrPt₃, FePt, FePt₃ and Fe₃Pt) lay about as far below.", "r²SCAN can give a metal moments that are too large, or that the real one lacks, and can choose the wrong order."], "values": {"formation_energy_eV_per_atom": -0.483, "energy_above_hull_meV_per_atom": 45, "cohesive_energy_eV_per_atom": 6.4, "band_gap_eV": 0.0, "states_at_fermi_level_per_eV_per_atom": 0.27, "unenhanced_sommerfeld_coefficient_mJ_per_K2_per_mol_of_atoms": 0.64, "density_g_per_cm3": 13.14, "volume_Å3_per_atom": 16.24, "magnetic_order": "antiferromagnetic", "kind_of_order_is_decided_in_this_method": true, "net_moment_μB_per_formula_unit": 0.0, "formation_energy_with_spin_orbit_eV_per_atom": -0.494, "band_gap_with_spin_orbit_eV": 0.0, "states_at_fermi_level_with_spin_orbit_per_eV_per_atom": 0.26, "dimensions_of_bonding": 3, "is_polar": false, "nearest_neighbours_Å": {"Hf–Fe": 2.76, "Hf–Ru": 2.76}, "neighbours": {"Hf": "4 Fe at 2.76 Å, 4 Ru at 2.76 Å and 6 Hf (4 at 3.19 and 2 at 3.20 Å)", "Fe": "8 Hf at 2.76 Å, 4 Ru at 3.19 Å and 2 Fe at 3.20 Å", "Ru": "8 Hf at 2.76 Å, 4 Fe at 3.19 Å and 2 Ru at 3.20 Å"}, "lowest_mixture_of_other_formulas": [{"formula": "HfRu", "space_group": "Pm-3m", "share_of_atoms": 0.5, "formation_energy_eV_per_atom": -0.864, "structure_is_from": "the Materials Project"}, {"formula": "HfFe2", "space_group": "Fd-3m", "share_of_atoms": 0.375, "formation_energy_eV_per_atom": -0.256, "structure_is_from": "the Materials Project"}, {"formula": "Hf", "share_of_atoms": 0.125}], "energy_above_that_mixture_meV_per_atom": 45}, "structure": {"cell": {"a": 4.508, "c": 3.196}, "sites": [["Hf", "2e", 0, 0.5, 0.5], ["Fe", "1a", 0, 0, 0], ["Ru", "1c", 0.5, 0.5, 0]], "relaxed_in": "r²SCAN", "before_relaxation": {"source": "a calculated one from the Alexandria database", "space_group": "P4/mmm", "cell": {"a": 4.522, "c": 3.196}, "sites": [["Hf", "2e", 0, 0.5, 0.5], ["Fe", "1a", 0, 0, 0], ["Ru", "1c", 0.5, 0.5, 0]]}}, "notes_on_the_results": {"notes": ["Another structure of this formula, one built by analogy with a form of Hf₂FeOs, in space group Fm-3m, lies 9 meV per atom above the crystal.", "Its electrons could fill whole bands, but these overlap the next by at least 0.99 eV."]}, "run_times": {"relaxation_and_ground_state": ["The learned potential PET-OMat, first guess at the structure, which DFT may not use (4 atoms): 7 s on 4 vCPUs (Intel Xeon).", "Our DFT code, r²SCAN single point, 15 runs: from 7 s (4 atoms, 504 k-points, light settings) to 93 s (16 atoms, 128 k-points, spin-polarised, light settings) on 4 vCPUs, summing to 9.0 min.", "Our DFT code, r²SCAN single point (16 atoms, 128 k-points, spin-polarised, light settings): 44 s on 16 vCPUs (AMD EPYC).", "Our DFT code, r²SCAN relaxation, 2 runs (4 atoms, spin-polarised): 74 s (588 k-points, 5 steps) and 89 s (504 k-points, 7 steps) on 4 vCPUs (Intel Xeon).", "Our DFT code, r²SCAN relaxation, 6 runs (spin-polarised): from 10 s (8 atoms, 294 k-points, 4 steps) to 33 s (4 atoms, 3,328 k-points, 4 steps) on 16 vCPUs (AMD EPYC), summing to 2.1 min.", "Our DFT code, r²SCAN single point, 2 runs (spin-polarised, light settings): 19 s (4 atoms, 432 k-points) and 36 s (8 atoms, 216 k-points) on 4 vCPUs (AMD EPYC).", "Our DFT code, r²SCAN single point with band energies (8 atoms, 640 k-points, bands at 182 k-points, spin-polarised): 27 s on 16 vCPUs (AMD EPYC).", "Our DFT code, r²SCAN single point with density of states (8 atoms, 225 k-points, 1,800-point k-mesh for the density of states, spin-polarised): 15 s on 16 vCPUs (AMD EPYC).", "Our DFT code, r²SCAN+SOC single point with density of states (8 atoms, 225 k-points, 1,800-point k-mesh for the density of states): 54 s on 16 vCPUs (AMD EPYC).", "Together these used 2.0 vCPU-hours."]}}